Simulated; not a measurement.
{"formula": "CuGa2O(SeO3)3", "space_group": "Pmna", "property": "vacancy", "of": {"defect": "O vacancy", "site": ["O", "8i", 0.2068, 0.1768, 0.1066], "charge": 0}, "method": {"name": "r²SCAN supercell, relaxed in a fixed cell", "program": "dft", "known_error": "In 25 pure metals the vacancy's energy was 0.3 eV from the measured one on average and up to 1.1 eV off, and O's in twelve oxides 0.8 eV and up to 1.9; no alloy or metallic compound was checked, and of magnetic compounds only two oxides, whose O vacancies were 0.3 and 0.9 eV too high."}, "notes": ["It is in an antiferromagnetic supercell of 128 atoms that repeats every 11.8 Å.", "In the compound the chemical potential of O is at most its element's, and wherever it is lower, the vacancy costs less by as much.", "Only the neutral defect was calculated, though in a crystal with a gap a charged one may cost less.", "An element's sites are numbered in the order in which the structure lists them.", "The remaining notes are on the crystal's structure and ground state.", "r²SCAN binds monovalent Cu in oxides too weakly against divalent Cu and the metal, by about 0.1 eV for each Cu atom in our test against measurement. So it makes Cu₂O unstable against CuO and Cu, though the real one is stable.", "r²SCAN can choose the wrong magnetic order, or give one to a crystal that really has none."], "caution": "The crystal's structure or ground state is in some doubt; see the notes after the results.", "values": {"formation_energy_with_its_atom_put_in_its_element_eV": 2.19, "the_same_with_no_atom_moved_eV": 2.7, "element_as": "O₂ molecules", "change_of_net_moment_muB": 0.0}, "structure": {"cell": {"a": 6.625, "b": 9.745, "c": 13.103}, "sites": [["Cu", "4g", 0.25, 0.1641, 0.25], ["Ga", "4g", 0.25, 0.7203, 0.25], ["Ga", "4h", 0, 0.5079, 0.1236], ["Se", "4h", 0, 0.0518, 0.6202], ["Se", "4h", 0, 0.1952, 0.0318], ["Se", "4h", 0, 0.4253, 0.3662], ["O", "4h", 0, 0.0505, 0.2717], ["O", "4h", 0, 0.3319, 0.7974], ["O", "4h", 0, 0.3716, 0.2403], ["O", "4h", 0, 0.3758, 0.0159], ["O", "8i", 0.1976, 0.4618, 0.6324], ["O", "8i", 0.201, 0.1551, 0.6418], ["O", "8i", 0.2068, 0.1768, 0.1066]], "relaxed_in": "r²SCAN", "starting_structure": "a calculated one from the Materials Project"}, "ground_state": {"method": "r²SCAN", "program": "dft", "energy_above_hull_meV_per_atom": 11, "magnetic_order": "antiferromagnetic", "kind_of_order_is_decided_in_this_method": false}, "notes_on_the_results": {"notes": ["Of the sites that DFT relaxed, the cheapest is O7.", "Relaxing moves the nearest atoms: 1 Se by 0.30 Å inwards; 1 Cu by 0.28 Å inwards. The distances that shorten by 0.4 Å or more, to under 3.6 Å, are 1 Cu–Se from 3.32 to 2.57 Å, 1 Cu–O from 2.62 to 2.11 Å and 1 Cu–O from 4.05 to 3.42 Å.", "The crystal's gap in r²SCAN is 0.85 eV, and the vacancy leaves no level deep in it, and no free electrons or holes. Its filled levels lie up to about 0.2 eV above the valence band, so any electrons that it frees lie there or lower.", "A learned potential (PET-OMat) finds the crystal itself ready to distort, which may be its own error, so DFT started from the undistorted crystal. Other minima weren't looked for, and one may be lower. Also relaxed: O1, 0.05 eV higher (its largest move is Se's 0.22 Å and its highest filled level lies about 0.7 eV above the valence band); O6, 0.05 eV higher (its largest move is Se's 0.58 Å and its shortest new contact is Ga–Se at 2.54 Å); O5, 0.47 eV higher (its largest move is Cu's 0.24 Å and its highest filled level lies about 0.5 eV above the valence band); O3, 0.57 eV higher; O4, 0.60 eV higher; O2, 2.69 eV higher.", "The remaining notes are on the crystal's structure and ground state.", "The magnetic order is undecided, since the lowest states are too close to rank with confidence.", "Without a U, the gap in r²SCAN of a compound with moments on an open d shell can be several times too narrow."]}, "run_times": {"this_property": ["The learned potential PET-OMat, relaxations of a supercell with a vacancy (127 atoms, 7 defect positions): 3.7 min on 16 vCPUs (AMD EPYC).", "r²SCAN relaxation in a fixed cell, 8 runs (8 k-points, spin-polarised): from 3.6 min (128 atoms, 7 steps) to 5.7 min (127 atoms, 9 steps) on 16 vCPUs (AMD EPYC), summing to 36 min.", "r²SCAN single point, 10 runs (spin-polarised): from 39 s (64 atoms, 16 k-points) to 7.7 min (127 atoms, 36 k-points) on 16 vCPUs (AMD EPYC), summing to 37 min.", "Together these used 20 vCPU-hours.", "Its runs, timed or not, include those on the perfect crystal, but not any shared ones behind its element's energy."]}}